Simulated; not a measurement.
{"formula": "RbAg3S2", "space_group": "C2/m", "property": "Seebeck coefficient against doping and temperature", "of": {"carriers": "holes"}, "method": {"name": "Boltzmann equation at a constant relaxation time, on r²SCAN's bands with spin–orbit coupling", "program": "The DFT code and BoltzTraP2 26.3.1", "known_error": "In our tests on 18 doped crystals with gaps under 1 eV in r²SCAN, it missed 76 measured coefficients by 24 μV/K in the median, and nine in ten by under 100. Our checks add no k-points between the lines that a note describes, so a value can occasionally be off by several times what they show, above all where many bands cross near an edge, as in a supercell."}, "notes": ["The undoped values hang on the gap, and the coefficient above all on the assumption that electrons and holes have the same relaxation time. At 300 K they hold only for a perfect crystal, since a real one's defects can outnumber so few carriers.", "Each mass is that of one parabolic band with as many holes and the same conductivity or Seebeck coefficient. Those are of the holes alone, and count the undoped crystal's own among them.", "While one sign of carrier conducts, the coefficient depends on how the relaxation time changes with energy, and not on its length. The second set of values has scattering in proportion to the density of states, which in doped crystals missed measurements by more, nearly always falling short, and sometimes had the wrong sign.", "The highest power factor is sought among the dopings of 10¹⁷ to 10²¹ per cm³ that give the coefficient the carriers' own sign, and leave the Fermi level within 0.5 eV of the gap.", "Doping only moves the Fermi level in the static crystal's bands, which is crude at 10²¹ per cm³. Phonon drag and polarons are left out, and whether the crystal can be so doped or so heated isn't calculated.", "The remaining notes are on the crystal's structure and ground state.", "r²SCAN puts Cu's and Ag's filled d levels too high, so such a compound's gap is typically 0.6 to 1.1 eV too narrow, and can close."], "caution": "Some of these results are doubtful; see the notes after them.", "structure": {"cell": {"a": 16.073, "b": 4.298, "c": 8.858, "beta": 114.34}, "sites": [["Rb", "4i", 0.1329, 0, 0.0414], ["Ag", "4i", 0.0604, 0, 0.4054], ["Ag", "4i", 0.3111, 0, 0.5865], ["Ag", "4i", 0.4025, 0, 0.3493], ["S", "4i", 0.1967, 0, 0.704], ["S", "4i", 0.4805, 0, 0.773]], "relaxed_in": "r²SCAN", "starting_structure": "a calculated one from the Materials Project"}, "values": {"net_doping_per_cm3": [1e+18, 1e+19, 1e+20, 1e+21], "seebeck_coefficient_microvolt_per_K": {"300 K": [577, 380, 193, 54], "600 K": [539, 465, 271, 97], "900 K": [null, 364, 316, null]}, "seebeck_coefficient_with_scattering_by_density_of_states_microvolt_per_K": {"300 K": [513, 316, 137, 42], "600 K": [-244, 389, 224, 72], "900 K": [-335, -243, 243, null]}, "seebeck_coefficient_by_axis_microvolt_per_K": {"best conducting": {"300 K": [580, 383, 195, 46], "600 K": [607, 462, 266, 88], "900 K": [121, 440, 309, 125]}, "second": {"300 K": [543, 345, 157, 121], "600 K": [348, 499, 329, null], "900 K": [null, null, null, null]}, "third": {"300 K": [613, 418, 252, -16], "600 K": [115, 465, 257, null], "900 K": [-290, null, null, null]}}, "conductivity_over_relaxation_time_1e18_per_ohm_m_s": {"300 K": [0.031, 0.31, 3.0, 22], "600 K": [0.029, 0.26, 2.5, 20], "900 K": [0.2, 0.27, 2.2, 19]}, "conductivity_over_relaxation_time_by_axis_1e18_per_ohm_m_s": {"best conducting": {"300 K": [0.08, 0.8, 7.8, 54], "600 K": [0.07, 0.66, 6.4, 49], "900 K": [0.29, 0.61, 5.4, 44]}, "second": {"300 K": [0.0099, 0.097, 0.84, 8.4], "600 K": [0.0094, 0.069, 0.69, 9.6], "900 K": [0.17, null, null, null]}, "third": {"300 K": [0.0031, 0.031, 0.31, 1.8], "600 K": [0.007, 0.041, 0.39, 1.8], "900 K": [0.14, 0.073, null, null]}}, "undoped_seebeck_coefficient_microvolt_per_K": {"300 K": -507, "600 K": -260, "900 K": -179}, "undoped_seebeck_coefficient_with_scattering_by_density_of_states_microvolt_per_K": {"300 K": -962, "600 K": -484, "900 K": -323}, "undoped_seebeck_coefficient_by_axis_microvolt_per_K": {"best conducting": {"300 K": -45, "600 K": 12, "900 K": 24}, "second": {"300 K": -939, "600 K": -512, "900 K": -363}, "third": {"300 K": -876, "600 K": -454, "900 K": -309}}, "undoped_conductivity_over_relaxation_time_1e18_per_ohm_m_s": {"300 K": 2.7e-05, "600 K": 0.02, "900 K": 0.22}, "undoped_conductivity_over_relaxation_time_by_axis_1e18_per_ohm_m_s": {"best conducting": {"300 K": 3.7e-05, "600 K": 0.027, "900 K": 0.29}, "second": {"300 K": 2.3e-05, "600 K": 0.018, "900 K": 0.2}, "third": {"300 K": 2e-05, "600 K": 0.015, "900 K": 0.17}}, "undoped_carriers_of_each_sign_per_cm3": {"300 K": 200000000000000.0, "600 K": 1.7e+17, "900 K": 2.2e+18}, "fermi_level_below_the_valence_band_top_eV": {"300 K": [-0.11, -0.05, 0.02, 0.16], "600 K": [-0.28, -0.16, -0.03, 0.15], "900 K": [-0.39, -0.29, -0.1, 0.12]}, "conductivity_mass_in_electron_masses": {"300 K": [0.91, 0.91, 0.95, 1.3], "600 K": [1.1, 1.1, 1.1, 1.4], "900 K": [1.3, 1.3, 1.3, 1.5]}, "seebeck_mass_in_electron_masses": {"300 K": [1.9, 1.9, 2.0, 1.8], "600 K": [1.9, 1.9, 1.9, 1.7], "900 K": [null, 1.8, 1.8, null]}, "highest_power_factor_over_relaxation_time_1e10_W_per_m_K2_s": {"300 K": 12, "600 K": 24, "900 K": null}, "doping_at_that_power_factor_per_cm3": {"300 K": 2e+20, "600 K": 4e+20, "900 K": null}, "seebeck_coefficient_at_that_power_factor_microvolt_per_K": {"300 K": 152, "600 K": 168, "900 K": null}, "gap_of_these_bands_eV": 0.58}, "ground_state": {"method": "r²SCAN", "program": "dft", "energy_above_hull_meV_per_atom": 9, "magnetic_order": "none"}, "notes_on_the_results": {"notes": ["The undoped crystal's own electrons and holes change the coefficient by 10 μV/K or more up to 10¹⁸ per cm³ at 600 K and up to 10¹⁹ at 900 K, and the second set's often at heavier doping and lower temperature too. Those values, of which some even have their sign reversed, hang on the gap, and on giving electrons and holes the same relaxation time. r²SCAN usually makes a gap too narrow. HSE06 gives these bands a gap of 1.15 eV.", "The bands have a gap of 0.58 eV, against a gap of 0.58 eV without spin–orbit coupling.", "Within 0.3 eV of their top, the valence bands have maxima at the zone-boundary point k = (1, 0, −0.5) (one valley) and at Γ (one valley, 0.12 eV lower). Here k is in the reciprocal axes of the conventional cell. Valleys with a barrier of under 15 meV between them count as one. Where two bands cross, the interpolation can make the crossing look like a valley.", "The sums count the calculated bands' states within 1.2 eV of the band edges, with BoltzTraP2's limit on the Fermi function's argument (fd._FD_XMAX) set to 60. For the second set, our script finds the mean squared velocity at each energy in bins of 0.005 meV, on up to eight randomly shifted k-meshes.", "BoltzTraP2 interpolated the bands from 2,634 k-points that symmetry leaves distinct, and misses further points near the edges by about 1 meV. The crystal's lattice planes lie up to 8.1 Å apart, so each k-point near a band edge was put on a line of 16 across the zone, at right angles to those planes. As a check, the sums were repeated with lines of half as many, and with a Fourier series that is smoother from one line to the next, each time with other random shifts. That changes the given tables of Seebeck coefficients and conductivities by 5% or less, with a coefficient's size taken as at least 86 μV/K and at most 500. Any that it changes by over 5%, or doesn't give, is null, as is an axis's coefficient wherever its conductivity is. So is any mass or power factor that rests on one, or itself changes by over 10%, or whose best doping isn't settled.", "The values without an axis are for grains of all orientations side by side. In so low a symmetry the axes are the conductivity's principal ones, which are found anew at each doping and temperature. It can conduct under 5% as well along the third as it does at best, so the coefficient there is of little use, and a few carriers of the other sign can set it.", "The remaining notes are on the crystal's structure and ground state.", "Another structure of this formula, one from OQMD in space group P-3m1, lies 6 meV per atom below the crystal."]}, "run_times": {"this_property": ["r²SCAN+SOC single point with band energies, 3 runs (12 atoms, 80 k-points): from 28 s (bands at 43 k-points) to 78 s (bands at 224 k-points) on 16 vCPUs (AMD EPYC), summing to 2.9 min.", "r²SCAN+SOC single point with band energies, 10 runs (12 atoms, 80 k-points): from 88 s to 8.0 min (both of those: bands at 227 k-points) on 16 vCPUs (Intel Xeon), summing to 32 min.", "BoltzTraP2, band interpolation and Boltzmann transport, 3 runs (12 atoms, 9 bands): from 17 s (1,326 irreducible k-points) to 53 s (2,634 irreducible k-points) on 4 vCPUs (AMD EPYC), summing to 1.9 min.", "BoltzTraP2, band interpolation and search for valleys (12 atoms, 9 bands, 369 irreducible k-points): 4 s on 4 vCPUs (AMD EPYC).", "Together these used 9.4 vCPU-hours."]}}